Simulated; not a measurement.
{"formula": "Pb3Bi2S6", "space_group": "C2/m", "property": "electric field gradients and quadrupole couplings", "method": {"name": "r²SCAN+rVV10", "program": "dft", "known_error": "In our tests on 74 crystals, 83 quadrupole couplings of various elements lay typically 10% from the measured ones, and within 25% four times in five, though small ones can be far off."}, "notes": ["The gradients are for atoms at rest. Vzz is the tensor's principal value of largest size. A coupling is the size of eQVzz/h, for the isotope's tabulated quadrupole moment Q (Stone, IAEA, INDC(NDS)-0833, 2021, and for Bi arXiv:2503.19488). A site's number counts its element's sites in the structure's order. The gradients are calculated with harder PAW data than usual, which can change the gradients at elements other than Bi by about a tenth.", "Spin–orbit coupling is left out, which can move the gradients at and beside Pb and Bi. In our tests it moved some heavy elements' by next to nothing, and Bi's in Bi₂Se₃ by over half.", "The remaining notes are on the crystal's structure and ground state.", "The ground state's two gaps alone don't show whether spin–orbit coupling has inverted the bands.", "Without spin–orbit coupling, the gap in r²SCAN+rVV10 of a compound of Pb, Bi or Po can be far wider than the real one, as it is in PbTe and Bi₂Te₃.", "With spin–orbit coupling a gap in r²SCAN+rVV10 is usually too narrow, unless the bands are inverted, so it needn't be nearer the real one than the gap without."], "caution": "Some of these results are doubtful; see the notes after them.", "values": {"sites": {"Pb1": {"Vzz_1e21_V_per_m2": 5.75, "asymmetry": 0.76}, "Pb2": {"Vzz_1e21_V_per_m2": 16.8, "asymmetry": 0.34}, "Pb3": {"Vzz_1e21_V_per_m2": -14.8, "asymmetry": 0.15}, "Bi1": {"Vzz_1e21_V_per_m2": -13.4, "asymmetry": 0.09, "Vzz_axis": "towards a neighbouring S", "isotope": "209Bi", "quadrupole_coupling_size_MHz": 137, "highest_NQR_line_MHz": 22.8}, "Bi2": {"Vzz_1e21_V_per_m2": -12.1, "asymmetry": 0.05, "Vzz_axis": "towards a neighbouring S", "isotope": "209Bi", "quadrupole_coupling_size_MHz": 124, "highest_NQR_line_MHz": 20.6}, "S1": {"Vzz_1e21_V_per_m2": 1.59, "asymmetry": 0.98, "isotope": "33S", "quadrupole_coupling_size_MHz": 2.68, "highest_NQR_line_MHz": 1.54}, "S2": {"Vzz_1e21_V_per_m2": -4.96, "asymmetry": 0.39, "isotope": "33S", "quadrupole_coupling_size_MHz": 8.33, "highest_NQR_line_MHz": 4.27}, "S3": {"Vzz_1e21_V_per_m2": 4.19, "asymmetry": 0.82, "isotope": "33S", "quadrupole_coupling_size_MHz": 7.03, "highest_NQR_line_MHz": 3.89}, "S4": {"Vzz_1e21_V_per_m2": -3.79, "asymmetry": 0.13, "isotope": "33S", "quadrupole_coupling_size_MHz": 6.37, "highest_NQR_line_MHz": 3.19}, "S5": {"Vzz_1e21_V_per_m2": -7.34, "asymmetry": 0.31, "isotope": "33S", "quadrupole_coupling_size_MHz": 12.3, "highest_NQR_line_MHz": 6.25}, "S6": {"Vzz_1e21_V_per_m2": 3.48, "asymmetry": 0.02, "isotope": "33S", "quadrupole_coupling_size_MHz": 5.84, "highest_NQR_line_MHz": 2.92}, "S7": {"Vzz_1e21_V_per_m2": -3.33, "asymmetry": 0.39, "isotope": "33S", "quadrupole_coupling_size_MHz": 5.59, "highest_NQR_line_MHz": 2.86}}}, "structure": {"cell": {"a": 13.523, "b": 4.074, "c": 20.939, "beta": 92.71}, "sites": [["Pb", "4i", 0.0775, 0, 0.3643], ["Pb", "4i", 0.1742, 0, 0.7639], ["Pb", "4i", 0.3643, 0, 0.0456], ["Bi", "4i", 0.0959, 0, 0.1352], ["Bi", "4i", 0.3589, 0, 0.4506], ["S", "2a", 0, 0, 0], ["S", "2c", 0, 0, 0.5], ["S", "4i", 0.1829, 0, 0.2504], ["S", "4i", 0.266, 0, 0.8977], ["S", "4i", 0.2697, 0, 0.5822], ["S", "4i", 0.4356, 0, 0.3358], ["S", "4i", 0.464, 0, 0.1637]], "relaxed_in": "r²SCAN+rVV10", "starting_structure": "a calculated one from the Materials Project"}, "ground_state": {"method": "r²SCAN+rVV10", "program": "dft", "energy_above_hull_meV_per_atom": 4, "magnetic_order": "none"}, "notes_on_the_results": {"notes": ["By Löwdin's projections, Bi1's p orbital along the axis of Vzz holds 0.74 electrons, and the two across it 0.71 each on average; Bi2's p orbital along the axis of Vzz holds 0.75 electrons, and the two across it 0.72 each on average. These counts move charge from anions to cations, so they compare only between sites with like neighbours, and to about 0.03 electron. In our tests an imbalance of under 0.2 electron followed the gradient poorly.", "Where the asymmetry is near 1, Vzz's sign and axis say little."]}, "run_times": {"this_property": ["r²SCAN+rVV10 single point with electric field gradients (22 atoms, 80 k-points, 800 eV cutoff): 77 s on 16 vCPUs (AMD EPYC).", "r²SCAN+rVV10 single point (22 atoms, 80 k-points): 24 s on 16 vCPUs (AMD EPYC).", "Together these used 27 vCPU-minutes."]}}